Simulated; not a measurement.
{"formula": "GaTe", "space_group": "C2/m", "property": "sound speeds, the Debye temperature, and rough estimates of the thermal conductivity", "method": {"name": "Christoffel's equation for sound, starting from the crystal as relaxed in revPBE+D3", "program": "dft", "run_in": "revPBE+D3", "by_quantity": ["Debye temperature, longitudinal speed of sound, transverse speed of sound: revPBE+D3, from the elastic constants"], "in_general": "The elastic constants, from strained cells in the ground state's own method, give the speeds and the Debye temperature. Cahill's model gives the conductivity of a glass, and Slack's formula a rough one for the crystal, with no scattering calculated and the anharmonicity guessed from Poisson's ratio. In our test on 51 measured crystals, with r²SCAN's elastic constants, Slack's was typically off by a factor of 2.6, either way. The ground state's own program gives the stresses. Our own scripts fit the elastic constants to them, and apply the published formulas."}, "values": {"longitudinal_sound_speed_of_a_polycrystal_in_km/s": 3.11, "shear_sound_speed_of_a_polycrystal_in_km/s": 1.82, "Debye_mean_of_the_sound_speeds_in_km/s": 1.93, "highest_sound_speed_in_any_direction_in_km/s": 3.89, "lowest_sound_speed_in_any_direction_in_km/s": 1.22, "acoustic_impedance_of_a_polycrystal_in_MRayl": 17.7, "Debye_temperature_from_the_elastic_constants_in_K": 187, "least_lattice_thermal_conductivity_at_300_K_by_Cahill's_model_in_W/(m_K)": 0.39, "lattice_thermal_conductivity_at_300_K_by_Slack's_formula_in_W/(m_K)": 1.9}, "structure": {"cell": {"a": 16.883, "b": 4.087, "c": 10.249, "beta": 102}, "sites": [["Ga", "4i", 0.0638, 0, 0.0823], ["Ga", "4i", 0.256, 0, 0.7019], ["Ga", "4i", 0.3637, 0, 0.577], ["Te", "4i", 0.0369, 0, 0.3325], ["Te", "4i", 0.3475, 0, 0.3143], ["Te", "4i", 0.3395, 0, 0.9537]], "relaxed_in": "revPBE+D3", "starting_structure": "a measured one from the Crystallography Open Database"}, "notes_on_the_results": {"notes": ["Sound, from the elastic constants by the DFT code's revPBE+D3: in a polycrystal 3.11 km/s lengthwise and 1.82 in shear, from a bulk modulus of 29.8 GPa, a shear modulus of 18.8 GPa and a density of 5.68 g/cm³. Its acoustic impedance is 17.7 MRayl.", "The three waves' speeds in km/s are 2.85, 2.37 and 1.41 along a; 3.76, 2.47 and 1.22 along b; 3.76, 1.41 and 1.24 along c. Over all directions they range from 1.22 to 3.89.", "Debye temperature: 187 K, from a mean speed of 1.93 km/s, which is over the single crystal's directions and weights the slowest waves most.", "Cahill's model gives 0.39 W/(m K) at 300 K for the conductivity that its lattice would have as a glass, which is roughly the least that it could have.", "Slack's formula gives 1.9 W/(m K) at 300 K, for 12 atoms in the primitive cell and a Grüneisen parameter of 1.45, which is only guessed from Poisson's ratio, 0.24. No scattering of phonons was calculated."]}, "run_times": {"this_calculation": ["revPBE+D3 relaxation in a fixed cell for the elastic constants, 9 runs (12 atoms, 160 k-points): from 21 s (3 steps) to 2.2 min (5 steps) on 16 vCPUs (Intel Xeon), summing to 9.5 min.", "revPBE+D3 single point for the elastic constants (12 atoms, 160 k-points): 23 s on 4 vCPUs (Intel Xeon).", "Together these used 2.6 vCPU-hours."]}}